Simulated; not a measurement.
{"formula": "SrCa3Al8", "space_group": "R3m", "property": "relaxed structure and formation energy", "method": {"name": "r²SCAN", "program": "dft", "known_error": "On alloys and other crystals with few anions or none in our tests, it missed measured formation enthalpies by 0.05 eV per atom and volumes by 1.5% on average. Its competing phases and elements may have used any of our builds. Put on one zero, their energies agreed within 0.13 meV per atom in nine of ten, but about one magnetic run in fifty ended in another state."}, "notes": ["A learned potential took the relaxation's first steps, and DFT finished it. No distortion of lower symmetry was looked for, except any that an order of spins or orbitals brings, so the crystal may be unstable against one.", "The hull is built from a list of measured and predicted phases of these elements, in the same method. Most of those were relaxed by a learned potential and then loosely by DFT, which in a few left the potential's cell as it was.", "The states at the Fermi level are averaged over about 0.1 eV.", "A label such as Ca1 counts that element's sites, in the structure's order.", "The formation energy is relative to fcc Sr (ferromagnetic in r²SCAN, unlike the real metal; the moments lower that metal by about 8 meV per Sr atom), fcc Ca and fcc Al.", "Our list of phases has no other structure of this formula, so none was compared."], "values": {"formation_energy_eV_per_atom": -0.336, "energy_above_hull_meV_per_atom": 11, "cohesive_energy_eV_per_atom": 3.4, "band_gap_eV": 0.0, "states_at_fermi_level_per_eV_per_atom": 0.43, "unenhanced_sommerfeld_coefficient_mJ_per_K2_per_mol_of_atoms": 1.01, "density_g_per_cm3": 2.69, "volume_Å3_per_atom": 21.78, "magnetic_order": "none", "dimensions_of_bonding": 3, "is_polar": true, "nearest_neighbours_Å": {"Al–Al": 2.82, "Ca–Al": 3.3, "Sr–Al": 3.34}, "neighbours": {"Sr": "12 Al (3 at 3.34, 6 at 3.36 and 3 at 3.37 Å) and 4 Ca at 3.50 Å", "Ca1": "12 Al (3 at 3.30, 6 at 3.33 and 3 at 3.34 Å), 3 Ca at 3.48 Å and 1 Sr at 3.50 Å", "Ca2": "12 Al (3 at 3.31, 6 at 3.32 and 3 at 3.34 Å) and 4 Ca (1 at 3.47 and 3 at 3.48 Å)", "Ca3": "12 Al (3 at 3.34, 6 at 3.35 and 3 at 3.39 Å), 1 Ca at 3.47 Å and 3 Sr at 3.50 Å", "Al1": "6 Al (3 at 2.87 and 3 at 2.88 Å), 3 Sr at 3.34 Å and 3 Ca at 3.34 Å [icosahedron]", "Al2": "6 Al at 2.82 Å and 6 Ca at 3.34 Å [icosahedron]", "Al3": "6 Al at 2.82 to 2.88 Å, 4 Ca (1 at 3.31, 2 at 3.33 and 1 at 3.39 Å) and 2 Sr at 3.36 Å [icosahedron]", "Al4": "6 Al at 2.82 to 2.87 Å, 5 Ca (1 at 3.30, 2 at 3.32 and 2 at 3.35 Å) and 1 Sr at 3.37 Å [icosahedron]"}, "lowest_mixture_of_other_formulas": [{"formula": "CaAl2", "space_group": "Fd-3m", "share_of_atoms": 0.75, "formation_energy_eV_per_atom": -0.363, "structure_is_from": "the Materials Project"}, {"formula": "SrAl2", "space_group": "Imma", "share_of_atoms": 0.25, "formation_energy_eV_per_atom": -0.3, "structure_is_from": "the Materials Project"}], "energy_above_that_mixture_meV_per_atom": 11}, "structure": {"cell": {"a": 5.697, "c": 27.899}, "sites": [["Sr", "3a", 0, 0, 0], ["Ca", "3a", 0, 0, 0.1255], ["Ca", "3a", 0, 0, 0.5001], ["Ca", "3a", 0, 0, 0.6243], ["Al", "3a", 0, 0, 0.3124], ["Al", "3a", 0, 0, 0.8125], ["Al", "9b", 0.1663, 0.8337, 0.3971], ["Al", "9b", 0.1672, 0.8328, 0.8946]], "relaxed_in": "r²SCAN", "before_relaxation": {"source": "a calculated one from the Alexandria database", "space_group": "R3m", "cell": {"a": 5.704, "c": 28.167}, "sites": [["Sr", "3a", 0, 0, 0], ["Ca", "3a", 0, 0, 0.1261], ["Ca", "3a", 0, 0, 0.5001], ["Ca", "3a", 0, 0, 0.625], ["Al", "3a", 0, 0, 0.3127], ["Al", "3a", 0, 0, 0.8128], ["Al", "9b", 0.1664, 0.8336, 0.3973], ["Al", "9b", 0.1671, 0.8329, 0.8951]]}}, "notes_on_the_results": {"notes": ["The relaxed crystal is itself among the listed phases, one from Alexandria.", "No lower state came from starting with parallel or opposed spins."]}, "run_times": {"relaxation_and_ground_state": ["The learned potential PET-MAD, first guess at the structure, which DFT may not use (12 atoms): 11 s on 4 vCPUs (AMD EPYC).", "r²SCAN single point, 10 runs (12 atoms): from 9 s (108 k-points, light settings) to 22 s (392 k-points) on 4 vCPUs (AMD EPYC), summing to 2.6 min.", "r²SCAN single point, 2 runs (24 atoms, spin-polarised, light settings): 13 s (100 k-points) and 16 s (98 k-points) on 16 vCPUs (AMD EPYC).", "r²SCAN relaxation, 2 runs (12 atoms): 11 s (196 k-points, 4 steps) and 14 s (392 k-points, 3 steps) on 16 vCPUs (AMD EPYC).", "r²SCAN single point with band energies (12 atoms, 196 k-points, bands at 98 k-points): 11 s on 16 vCPUs (AMD EPYC).", "Together these used 28 vCPU-minutes."]}}